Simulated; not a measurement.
{"formula": "Lu2Ni12P7", "space_group": "P-6", "property": "orbital make-up of the electronic states", "method": {"name": "r²SCAN, with Löwdin's projections of the states", "program": "our DFT code", "known_error": "In our tests on 61 crystals, our DFT code and VASP agreed within 0.05 eV on a centre and 1 point on a share nine times in ten, but another choice of orbitals often changes a share by 10 to 60% of itself, and typically moves a centre by 0.1 eV, or by 0.3 for an early metal's d and 0.7 for a metal's p."}, "notes": ["Our DFT code projects the states on free atoms' orbitals, made orthogonal by Löwdin's method, and our own script averages over energy, so counts and shares are approximate.", "A shell's centre is the mean energy of the middle 80% of its filled states, over all its element's atoms, and its marks are the means around their 10% and 90% points. Its count includes its share of the bonds, so a formally empty shell has one too.", "Energies are from the Fermi level, and states are counted down to −12 eV, or −17 for Lu 5d and P 3p. A shell may have gaps between its marks, so its centre is a mean and needn't be a level. Weight in a distant band can pull a mark far out, and the centre too.", "Densities of states are of both spins, and are converged to about 5%, except beside narrow peaks and in dips. Those at the Fermi level are averaged over about 0.1 eV, so beside a steep edge they take in its tail.", "The rest of the states lies in shells that aren't named, such as most elements' outer s, or in no orbital, as between the atoms. Most metals' empty p shells aren't projected on, so their neighbours' counts and shares take in part of that weight.", "The d shell of Lu is wide enough to take in part of the neighbours' states, so its weight in the filled states and at the Fermi level can be too high.", "r²SCAN puts Lu's filled 4f levels too high, so their centre is too shallow.", "These states are calculated without spin–orbit coupling, which would split Lu 4f."], "structure": {"cell": {"a": 8.949, "c": 3.627}, "sites": [["Lu", "1a", 0, 0, 0], ["Lu", "1d", "1/3", "2/3", 0.5], ["Ni", "3j", 0.1008, 0.3954, 0], ["Ni", "3j", 0.3916, 0.2114, 0], ["Ni", "3k", 0.0489, 0.7657, 0.5], ["Ni", "3k", 0.5444, 0.1178, 0.5], ["P", "1e", "2/3", "1/3", 0], ["P", "3j", 0.0761, 0.6283, 0], ["P", "3k", 0.2597, 0.0394, 0.5]], "relaxed_in": "r²SCAN", "starting_structure": "a calculated one from the Materials Project"}, "values": {"filled_shells": {"Lu 5d": {"electrons_per_atom": 2.6, "centre_eV": null, "lower_mark_eV": null, "upper_mark_eV": -0.5}, "Lu 4f": {"electrons_per_atom": 14.0, "centre_eV": -4.89, "lower_mark_eV": -5.1, "upper_mark_eV": -4.7}, "Ni 3d": {"electrons_per_atom": 8.8, "centre_eV": -2.53, "lower_mark_eV": -4.7, "upper_mark_eV": -0.9}, "P 3p": {"electrons_per_atom": 3.8, "centre_eV": -5.53, "lower_mark_eV": -7.6, "upper_mark_eV": -2.0}}, "states_at_the_fermi_level_per_eV_per_atom": 0.47, "mean_states_per_eV_per_atom_in_ranges_from_the_fermi_level": {"−1.5 to 0 eV": 0.74, "−0.3 to 0 eV": 0.67, "0 to 0.3 eV": 0.36, "0 to 1.5 eV": 0.4}, "shares_at_the_fermi_level_percent": {"Ni 3d": 66, "P 3p": 20, "Lu 5d": 8, "the rest": 6}, "states_at_the_fermi_level_per_eV_per_atom_of_its_element": {"Lu 5d": 0.39, "Lu 4f": 0.003, "Ni 3d": 0.55, "P 3p": 0.28}}, "ground_state": {"method": "r²SCAN", "program": "our DFT code", "energy_above_hull_meV_per_atom": 0, "magnetic_order": "none"}, "notes_on_the_results": {"notes": ["Part of Lu 5d lies far down, among the s bands, which pull its lower mark down to −11.1 eV, and can pull its centre too, which comes out at −4.03 eV, so neither is given as a value.", "Within 1.5 eV of the Fermi level the density of states, per eV and atom and averaged over about 0.1 eV, is highest (1.31) at −0.95 eV. It stays above half of that from −1.28 to −0.68 eV. Within 1.5 eV of the Fermi level it is lowest (0.34) at +0.65 eV."]}, "run_times": {"this_property": ["Our DFT code, r²SCAN single point with density of states (21 atoms, 250 k-points, 1,458-point k-mesh for the density of states): 2.0 min on 16 vCPUs (AMD EPYC)."]}}